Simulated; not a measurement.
{"formula": "Fr2NbIBr5", "space_group": "I4mm", "property": "band gap", "method": {"name": "HSE06, without phonons or spin–orbit coupling", "program": "dft", "known_error": "In our one test on a magnet of a 4d or 5d metal HSE06's gap was about 2 eV wider than the measured one, and in 44 magnetic insulators of 3d metals it missed by 0.7 eV on average."}, "notes": ["Spin–orbit coupling, which is left out, may narrow this gap.", "In our tests on 207 iodides, it took 0.2 eV off the gap in the median, and up to 0.5.", "An atomic sphere holds only a third to three quarters of a 4d or 5d ion's spin.", "Coordinates of k are in the reciprocal axes of the conventional cell.", "The remaining notes are on the crystal's structure and ground state.", "Nearly all the compounds of Fr from which the hull is built are copies of like elements' compounds, so a missing competing phase is likelier than usual.", "r²SCAN+rVV10 can choose the wrong magnetic order, or give one to a crystal that really has none."], "caution": "The crystal's structure or ground state is in some doubt; see the notes after the results.", "structure": {"cell": {"a": 7.767, "c": 10.962}, "sites": [["Fr", "4b", 0, 0.5, 0], ["Nb", "2a", 0, 0, 0.249], ["I", "2a", 0, 0, 0.5064], ["Br", "2a", 0, 0, 0.0114], ["Br", "8c", 0.2348, 0.2348, 0.2507]], "relaxed_in": "r²SCAN+rVV10", "starting_structure": "a guess, made by putting other elements into another crystal's structure, with its cell estimated from like compounds, by learned potentials and a fit to DFT's volumes"}, "values": {"band_gap_eV": 1.22, "gap_type": "direct", "valence_top_at": "zone-boundary point k = (0, 0, 1)", "conduction_bottom_at": "zone-boundary point k = (0, 0, 1)", "least_direct_gap_eV": 1.22, "band_gap_with_spin_orbit_eV": null, "sizes_of_the_largest_moments_within_atomic_spheres_μB": {"Nb": 0.7}}, "ground_state": {"method": "r²SCAN+rVV10", "program": "dft", "energy_above_hull_meV_per_atom": 5, "band_gap_eV": 0.18, "band_gap_with_spin_orbit_eV": 0.18, "magnetic_order": "ferromagnetic", "kind_of_order_is_decided_in_this_method": false}, "notes_on_the_results": {"notes": ["Both edges belong to the majority spin.", "HSE06 with spin–orbit coupling isn't set up here for magnets. The change that the coupling makes in r²SCAN+rVV10 would leave a gap of 1.22 eV, but what it does to this partly filled shell there needn't hold in HSE06.", "The remaining notes are on the crystal's structure and ground state.", "The magnetic order is undecided, since the lowest states are too close to rank with confidence.", "A distortion to a lower symmetry shifts atoms by up to 0.01 Å, which is averaged out in the structure that is given."]}, "run_times": {"this_property": ["HSE06 single point with band energies, 2 runs (9 atoms, 3×3×3 k-mesh, spin-polarised): 53 s (bands at 4 k-points) and 68 s (bands at 5 k-points) on 32 vCPUs (Intel Xeon)."]}}